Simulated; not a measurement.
{"material": "amorphous Ca₅₅Al₄₅", "nominal_atomic_percent": {"Al": 45.0, "Ca": 55.0}, "how_its_cells_were_made": "The learned potential PET-MAD-S 1.6 cooled 6 melts of about 100 atoms (starting temperature 1400 to 1600 K) at 16 to 18 K/ps, with its pressure corrected to DFT's, to 45% of their starting temperature, and then to 300 K in a few ps. VASP, in r²SCAN at one k-point, without spin, then relaxed each glass's atoms and volume at 0 K. So fast a quench leaves more disorder than a real glass has, and the composition may really crystallise or unmix.", "cell": "Number 5 of 6. One cell's values scatter about the glass's.", "atoms_in_the_cell": {"Al": 44, "Ca": 54}, "structure": {"method": "A learned potential's quench, relaxed in r²SCAN by VASP.", "cubic_cell_side_angstrom": 14.218, "positions_angstrom": {"Al": [[11.26, 5.92, 2.41], [12.67, 1.13, 0.4], [6.36, 9.59, 1.65], [6.73, 12.99, 9.37], [0.84, 10.42, 1.46], [10.44, 1.67, 5.65], [8.05, 2.13, 4.38], [6.39, 9.62, 4.29], [10.51, 7.75, 5.56], [7.03, 4.25, 12.61], [9.89, 13.69, 3.9], [2.77, 11.95, 0.15], [6.0, 4.5, 8.06], [5.78, 2.3, 6.11], [8.7, 12.59, 11.2], [1.62, 8.6, 3.23], [7.84, 4.16, 2.72], [12.42, 4.21, 11.09], [5.07, 2.74, 13.8], [4.73, 7.87, 2.95], [1.33, 13.05, 2.23], [12.67, 1.71, 9.86], [12.63, 9.73, 0.11], [7.84, 8.18, 5.99], [9.11, 11.95, 8.5], [3.85, 13.86, 1.76], [6.0, 0.4, 0.42], [7.66, 2.58, 0.51], [0.59, 13.75, 13.9], [0.31, 8.29, 5.58], [4.26, 8.69, 8.92], [10.13, 8.23, 10.14], [1.28, 6.36, 7.12], [3.71, 6.07, 8.37], [7.85, 3.66, 10.02], [0.32, 5.27, 12.19], [6.05, 7.3, 7.72], [9.79, 9.24, 7.78], [8.25, 3.08, 7.05], [12.19, 9.9, 6.25], [6.55, 1.72, 8.68], [11.73, 11.68, 4.19], [9.29, 5.01, 0.59], [10.84, 7.64, 0.41]], "Ca": [[0.21, 7.23, 0.64], [2.03, 7.43, 10.71], [6.74, 12.97, 3.08], [3.72, 10.96, 3.13], [9.73, 5.73, 11.77], [8.78, 6.18, 8.16], [6.12, 5.46, 5.05], [0.48, 11.45, 4.87], [4.32, 3.29, 10.47], [9.1, 10.92, 5.42], [11.66, 13.2, 6.89], [9.87, 4.77, 5.0], [2.59, 5.59, 3.18], [7.77, 7.93, 13.57], [7.73, 14.07, 6.44], [10.16, 2.48, 12.5], [7.37, 9.7, 9.89], [6.89, 1.01, 11.75], [10.43, 2.43, 2.3], [12.55, 7.21, 8.08], [3.03, 3.67, 6.44], [9.14, 13.86, 0.31], [2.95, 4.93, 13.45], [0.55, 10.87, 12.38], [3.55, 8.2, 5.8], [11.94, 10.73, 9.49], [12.56, 4.35, 0.14], [13.4, 5.31, 4.79], [3.44, 0.22, 12.68], [1.25, 9.93, 8.19], [6.21, 11.71, 13.53], [4.0, 0.16, 8.27], [5.55, 10.96, 7.0], [5.84, 6.52, 10.77], [12.44, 8.77, 3.17], [5.83, 5.57, 1.01], [5.2, 2.35, 2.84], [0.82, 4.2, 9.34], [12.46, 12.44, 1.37], [3.93, 11.27, 10.6], [13.88, 1.93, 6.86], [11.99, 13.56, 12.0], [9.51, 10.48, 1.93], [13.03, 0.56, 3.71], [12.67, 7.68, 11.79], [10.2, 10.2, 12.62], [3.64, 8.82, 0.03], [11.08, 3.73, 8.29], [0.65, 13.67, 9.54], [0.39, 2.14, 12.2], [9.59, 0.77, 9.25], [1.51, 2.06, 1.53], [8.45, 7.34, 2.91], [2.86, 0.24, 4.75]]}}, "density": {"method": "The volume that VASP's r²SCAN gave after the learned potential's quench.", "known_error": "Against 31 measured amorphous metals it was 3% high on average, and its root-mean-square error in a change was 9%.", "g_per_cm3": 1.94}, "resistivity": {"method": "Calculated by the Kubo–Greenwood formula, in r²SCAN without spin, by our plane-wave PAW DFT code, at 500 eV on a shifted 3×3×3 mesh. The formula's delta function is broadened to a half-width of 0.1 eV at 1/e of its height. The conductivity is averaged over the axes. The structure is VASP's relaxed one, with no thermal motion, so the temperature enters only by the Fermi function. Spin–orbit coupling, localisation beyond the cell, and a real sample's impurities, voids and surfaces are left out.", "known_error": "It narrowly missed our bar on 93 measured amorphous metals with under 40% of Mn, Fe and Co. It was about 10% low on average, and the root-mean-square error of the logarithm was 26% (32% among films), against 53% for one constant. By a split made afterwards, the 71 that are based on transition metals give 21% against 28%, with 83% of clearly different pairs in the right order, where our bar is 85%. All ten that measure over 300 µΩ cm came out at 0.4 to 0.7 of that. Only one of the 93 held nitrogen, and none was a boride or phosphide of an early transition metal.", "cautions": ["Some of these results are doubtful; see the notes after them."], "at_300_k_microohm_cm": 230.0, "at_other_broadenings_microohm_cm": {"0.05 eV": 242.0, "0.2 eV": 216.0, "0.4 eV": 205.0}, "notes_on_the_results": {"cautions": ["In this cell, the program found no broadening at which the conductivity is level at 300 K.", "The ten checked alloys that were calculated at over 200 µΩ cm came out at 0.5 to 1.4 of their measured values, and mostly too low."]}}, "density_of_states": {"method": "Our sums over the same levels, in r²SCAN without spin, by our plane-wave PAW DFT code, each broadened by exp(−x²/s²) with s = 0.15 eV, and counting both spins.", "known_error": "It wasn't checked against measurements. A measured Sommerfeld coefficient is larger than the bare one, by the electrons' coupling to vibrations and spins.", "at_the_fermi_level_per_ev_and_atom": 0.6}, "run_times": ["r²SCAN ground state and Kubo–Greenwood sums in our DFT code (98 atoms): 239 s on 16 vCPUs (AMD EPYC)."]}